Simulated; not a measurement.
{"formula": "YPuO5", "space_group": "C2/c", "property": "effective masses", "method": {"name": "r²SCAN without spin–orbit coupling or phonons, as the bare bands' conductivity masses, averaged over each edge's carriers at 300 K", "program": "The DFT code and BoltzTraP2 26.3.1"}, "notes": ["A carrier's mass is the harmonic mean over directions.", "The distance to the next band is the least at one k-point, among the states within 0.1 eV of the edge.", "The moments are held in their order, which a real crystal may have lost at 300 K. Another order, even of nearly the same energy, can halve or double a heavy mass.", "In reality an actinide's 5f bands are much changed by spin–orbit coupling and by correlation, which are left out, so the figures for any edge that is made of them are only a rough guide.", "The remaining notes are on the crystal's structure and ground state.", "A partly filled 5f shell has several states in r²SCAN, and a calculation can end in one that is up to 0.1 eV per atom above the lowest, with another gap and another ranking of the magnetic orders.", "r²SCAN puts the filled 5f levels of plutonium too high and the empty ones too low, so the real gap may be much wider than r²SCAN's, as it was by 1.5 to 2 eV in our tests of three dioxides.", "With spin–orbit coupling a gap in r²SCAN is usually too narrow, so it needn't be nearer the real one than the gap without.", "r²SCAN can choose the wrong magnetic order, or give one to a crystal that really has none."], "caution": "Some of these results are doubtful; see the notes after them.", "structure": {"cell": {"a": 9.151, "b": 6.448, "c": 8.042, "beta": 116.17}, "sites": [["Y", "4e", 0, 0.4565, 0.25], ["Pu", "4a", 0, 0, 0], ["O", "4e", 0, 0.1093, 0.25], ["O", "8f", 0.0082, 0.3014, 0.9632], ["O", "8f", 0.2269, 0.0132, 0.6172]], "relaxed_in": "r²SCAN", "starting_structure": "a calculated one from the Alexandria database"}, "values": {"electron_mass_mₑ": 3.3, "electron_masses_by_direction_mₑ": {"at 3° from c": 2.2, "along b": 3.0, "at 3° from the normal to the bc plane": 9.5}, "electron_density_of_states_mass_mₑ": 4.3, "effective_density_of_conduction_states_at_300_K_per_cm3": 2.2e+20, "distance_to_the_next_conduction_band_of_its_spin_eV": 0.02, "hole_mass_mₑ": 3.2, "hole_masses_by_direction_mₑ": {"normal to the bc plane": 1.6, "along c": 6.4, "along b": 6.7}, "hole_density_of_states_mass_mₑ": 7.0, "effective_density_of_valence_states_at_300_K_per_cm3": 4.6e+20, "distance_to_the_next_valence_band_of_its_spin_eV": 0.0}, "ground_state": {"method": "r²SCAN", "program": "dft", "energy_above_hull_meV_per_atom": 107, "magnetic_order": "antiferromagnetic"}, "notes_on_the_results": {"notes": ["The gap of these bands, 1.74 eV, is well under HSE06's, 3.00, so their edges may be other states than the real ones, or have other shapes.", "The magnetic cell is twice as large as the crystal's primitive cell. That folds the bands, so the next band can be the same one, brought from another wavevector.", "The remaining notes are on the crystal's structure and ground state.", "The ground state's moments on plutonium are the spins alone, without the orbital moments that spin–orbit coupling brings. The real moments on plutonium, and their order, may be quite different, or they may vanish."], "on_the_method": {"known_error": "We have no test on magnets or on bands as narrow as its electrons' and holes', whose masses depend strongly on the functional, and whose real carriers often hop as small polarons."}}, "run_times": {"this_property": ["r²SCAN single point with band energies, 8 runs (28 atoms, 120 k-points, spin-polarised): from 4.5 min (bands at 270 k-points) to 6.3 min (bands at 297 k-points) on 16 vCPUs (Intel Xeon), summing to 43 min.", "BoltzTraP2, band interpolation and Boltzmann transport (28 atoms, 36 bands, 598 irreducible k-points): 14 s on 4 vCPUs (Intel Xeon).", "Together these used 12 vCPU-hours."]}}